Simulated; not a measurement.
{"formula": "Pt2Cu5Zn", "space_group": "Pbam", "property": "Bader charges", "method": {"name": "r²SCAN, with Bader's analysis of the density", "program": "our DFT code", "known_error": "In our tests on over 100 crystals, our DFT code's and VASP's mean charges of an element differed by 0.01 e in the median, and by about 0.3 e at most, in perchlorates, where our DFT code's match a calculation with all the electrons."}, "notes": ["A Bader charge is not an oxidation state: in a salt it's usually smaller, and in an alloy it also counts how the atoms share the space.", "Our own script averages the atoms' charges, and gives any maximum of the density on a bond between two like atoms of a non-metal or metalloid to those atoms.", "Electrons between the atoms, as in an electride, count as an atom's unless the density has a maximum there.", "The values leave out spin–orbit coupling."], "structure": {"cell": {"a": 5.256, "b": 10.508, "c": 3.674}, "sites": [["Pt", "4g", 0.2432, 0.3766, 0], ["Cu", "2b", 0, 0, 0.5], ["Cu", "4g", 0.2406, 0.128, 0], ["Cu", "4h", 0.0077, 0.7514, 0.5], ["Zn", "2d", 0, 0.5, 0.5]], "relaxed_in": "r²SCAN", "starting_structure": "a calculated one from the Alexandria database"}, "values": {"mean_charges_e": {"Pt": -0.75, "Cu": 0.2, "Zn": 0.51}, "mean_basin_volumes_Å3": {"Pt": 18.0, "Cu": 11.0, "Zn": 10.6}}, "ground_state": {"method": "r²SCAN", "program": "our DFT code", "energy_above_hull_meV_per_atom": 0, "magnetic_order": "none"}, "run_times": {"this_property": ["Our DFT code, r²SCAN single point with Bader charges (16 atoms, 420 k-points): 42 s on 16 vCPUs (Intel Xeon)."]}}